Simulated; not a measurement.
{"formula": "Sr3MnN4", "space_group": "P1", "property": "electronic permittivity and Born charges", "method": {"name": "HSE06 perturbation theory, with the ions held, on the structure from r²SCAN, in its magnetic order", "program": "dft", "known_error": "In our tests of HSE06 on 15 magnetic insulators, beside four in which it gave no value or didn't finish, the electronic permittivity was typically 6% from the measured one, and no crystal's mean error was much over 10%, except in two compounds of Eu, whose values were 20 and 51% too high."}, "notes": ["HSE06, or a U, can also open a gap in a crystal that is really a metal, and an insulator's response then doesn't apply to it.", "The indices and the reflectance, at normal incidence, hold well below the gap and above the vibrations, and the polarisability is by Clausius and Mossotti's relation. A single permittivity is a mean over directions, and the single index and the reflectance follow from the mean electronic permittivity. The principal indices are listed lowest first, and the birefringence is their spread.", "Tensors have x along a and y in the plane of a and b, and a Born tensor is that of the atom at its site's listed position, with a row for each direction of the field. An element's sites are numbered in the structure's order.", "The structure's stability wasn't tested in HSE06.", "The remaining notes are on the crystal's structure and ground state.", "r²SCAN can give a metal moments that are too large, or that the real one lacks, and can choose the wrong order."], "caution": "Some of these results are doubtful; see the notes after them.", "values": {"electronic_permittivity": 6.29, "refractive_index": 2.51, "principal_refractive_indices": [2.424, 2.474, 2.62], "birefringence": 0.196, "reflectance_below_the_gap": 0.185, "electronic_polarisability_Å3_per_formula_unit": 20.1, "electronic_permittivity_tensor": [[5.91, -0.08, 0.09], [-0.08, 6.09, 0.01], [0.09, 0.01, 6.86]], "born_charges_e": [{"site": "Sr1", "mean": 2.15, "tensor": [[2.64, -0.17, 0.07], [-0.36, 2.26, -0.6], [-0.15, -0.51, 1.56]]}, {"site": "Sr2", "mean": 2.33, "tensor": [[2.6, 0.19, 0.34], [-0.04, 2.12, -0.61], [0.04, 0.01, 2.28]]}, {"site": "Sr3", "mean": 2.7, "tensor": [[2.31, 0.03, -0.16], [0.7, 2.86, 0.03], [-0.2, 0.09, 2.95]]}, {"site": "Sr4", "mean": 2.5, "tensor": [[1.99, -0.31, -0.47], [0.17, 2.85, 0.56], [-0.26, 0.38, 2.67]]}, {"site": "Sr5", "mean": 2.51, "tensor": [[1.81, -0.69, -0.27], [-0.33, 2.95, 0.17], [-0.3, -0.06, 2.76]]}, {"site": "Sr6", "mean": 2.51, "tensor": [[1.83, -0.04, 0.06], [-0.08, 2.66, 0.27], [0.55, 0.04, 3.05]]}, {"site": "Sr7", "mean": 2.23, "tensor": [[3.05, 0.18, 0.09], [-0.12, 2.13, -0.43], [0.12, -0.21, 1.51]]}, {"site": "Sr8", "mean": 2.21, "tensor": [[2.57, 0.36, 0.08], [0.51, 2.54, -0.39], [0.06, -0.14, 1.51]]}, {"site": "Sr9", "mean": 2.9, "tensor": [[2.52, -0.58, -0.26], [-0.7, 2.75, -0.12], [0.11, 0.35, 3.42]]}, {"site": "Sr10", "mean": 2.66, "tensor": [[2.19, 0.37, 0.17], [-0.13, 2.86, -0.25], [-0.02, -0.34, 2.93]]}, {"site": "Sr11", "mean": 2.8, "tensor": [[2.14, 0.31, 0.2], [0.01, 3.1, 0], [-0.28, -0.02, 3.16]]}, {"site": "Sr12", "mean": 2.73, "tensor": [[2.75, -0.05, 0.16], [-0.16, 2.68, 0.8], [-0.1, 0.3, 2.76]]}, {"site": "Mn1", "mean": 2.49, "tensor": [[1.98, -0.37, 0.39], [0.21, 2.18, 0.07], [-0.11, 0.26, 3.31]]}, {"site": "Mn2", "mean": 3.62, "tensor": [[3.31, -0.01, 1.08], [-0.17, 2.56, 0.71], [1.09, 0.49, 5.01]]}, {"site": "Mn3", "mean": 3.37, "tensor": [[2.46, -0.15, -0.49], [-0.7, 3.36, 0.13], [-1.19, 0.14, 4.3]]}, {"site": "Mn4", "mean": 4.27, "tensor": [[4.3, -1.16, 0.93], [-0.85, 2.72, -0.41], [1.0, -2.05, 5.79]]}, {"site": "N1", "mean": -2.33, "tensor": [[-1.52, -0.44, -0.33], [-0.37, -3.51, -1.19], [-0.45, -1.07, -1.96]]}, {"site": "N2", "mean": -3.27, "tensor": [[-3.08, 1.53, -1.19], [0.91, -3.16, 1.22], [-1.52, 2.42, -3.56]]}, {"site": "N3", "mean": -2.91, "tensor": [[-2.46, -0.18, 1.09], [-0.46, -2.28, 0.71], [1.05, 1.34, -3.98]]}, {"site": "N4", "mean": -2.74, "tensor": [[-3.94, 0.85, 0.56], [1.06, -2.36, -0.07], [1.0, -0.62, -1.92]]}, {"site": "N5", "mean": -2.85, "tensor": [[-3.3, 0.62, 0.81], [0.43, -2.22, -0.43], [1.11, -0.91, -3.02]]}, {"site": "N6", "mean": -2.77, "tensor": [[-2.23, -0.27, 0.88], [-0.27, -1.84, 0.4], [1.1, 0.51, -4.26]]}, {"site": "N7", "mean": -2.6, "tensor": [[-2.49, 0.97, -1.03], [0.68, -2.62, 1.0], [-1.03, 1.52, -2.69]]}, {"site": "N8", "mean": -2.93, "tensor": [[-1.41, 0.07, -0.01], [0.38, -2.97, -1.47], [0.33, -1.76, -4.4]]}, {"site": "N9", "mean": -2.72, "tensor": [[-2.07, 0.42, -0.53], [0.79, -2.59, 1.38], [-1.01, 1.48, -3.5]]}, {"site": "N10", "mean": -2.45, "tensor": [[-1.9, 0.75, 0.35], [0.7, -2.93, -1.2], [0.65, -1.6, -2.51]]}, {"site": "N11", "mean": -3.28, "tensor": [[-3.54, -1.46, -1.07], [-1.17, -3.01, -0.66], [-1.58, -1.14, -3.28]]}, {"site": "N12", "mean": -2.74, "tensor": [[-2.83, -1.05, 0.2], [-1.16, -3.26, 0.12], [1.03, 0.93, -2.13]]}, {"site": "N13", "mean": -3.01, "tensor": [[-3.48, -1.3, -1.21], [-0.6, -2.65, -0.54], [-1.18, -0.65, -2.91]]}, {"site": "N14", "mean": -2.41, "tensor": [[-1.87, 1.22, 0.62], [0.77, -2.75, -0.75], [0.93, -0.91, -2.62]]}, {"site": "N15", "mean": -2.83, "tensor": [[-2.96, 0.5, -1.37], [0.41, -1.88, 0.38], [-1.16, 0.19, -3.64]]}, {"site": "N16", "mean": -2.16, "tensor": [[-1.37, -0.15, 0.3], [-0.03, -2.54, 1.16], [0.37, 1.55, -2.57]]}]}, "structure": {"cell": {"a": 6.417, "b": 9.005, "c": 9.313, "alpha": 83.87, "beta": 80.85, "gamma": 88.02}, "sites": [["Sr", "1a", 0, 0, 0], ["Sr", "1a", 0.0079, 0.5265, 0.4703], ["Sr", "1a", 0.0705, 0.8985, 0.4165], ["Sr", "1a", 0.2266, 0.4798, 0.8479], ["Sr", "1a", 0.2604, 0.2518, 0.2458], ["Sr", "1a", 0.3564, 0.9056, 0.7235], ["Sr", "1a", 0.4639, 0.7052, 0.127], ["Sr", "1a", 0.5267, 0.2759, 0.5949], ["Sr", "1a", 0.6126, 0.9796, 0.3387], ["Sr", "1a", 0.7411, 0.3376, 0.8705], ["Sr", "1a", 0.7667, 0.3693, 0.2361], ["Sr", "1a", 0.8331, 0.7416, 0.7709], ["Mn", "1a", 0.0573, 0.1656, 0.5848], ["Mn", "1a", 0.4894, 0.0596, 0.0227], ["Mn", "1a", 0.5033, 0.6283, 0.5507], ["Mn", "1a", 0.9827, 0.6533, 0.0897], ["N", "1a", 0.0757, 0.3229, 0.6677], ["N", "1a", 0.1247, 0.5165, 0.1843], ["N", "1a", 0.1483, 0.7423, 0.9463], ["N", "1a", 0.2353, 0.6908, 0.5924], ["N", "1a", 0.3126, 0.1074, 0.4931], ["N", "1a", 0.3179, 0.9773, 0.1759], ["N", "1a", 0.361, 0.192, 0.9203], ["N", "1a", 0.5287, 0.5154, 0.4095], ["N", "1a", 0.58, 0.5184, 0.7035], ["N", "1a", 0.6027, 0.9222, 0.9285], ["N", "1a", 0.6729, 0.1575, 0.1023], ["N", "1a", 0.6773, 0.7751, 0.5307], ["N", "1a", 0.8033, 0.5568, 0.0105], ["N", "1a", 0.8655, 0.7803, 0.1954], ["N", "1a", 0.9076, 0.2005, 0.4338], ["N", "1a", 0.9765, 0.016, 0.6976]], "relaxed_in": "r²SCAN", "starting_structure": "a guess, made by putting other elements into a known structure and scaling its cell"}, "ground_state": {"method": "r²SCAN", "program": "dft", "energy_above_hull_meV_per_atom": 84, "magnetic_order": "ferromagnetic", "kind_of_order_is_decided_in_this_method": false}, "notes_on_the_results": {"notes": ["The crystal has no gap in r²SCAN, and a separate run found one of 0.85 eV in HSE06.", "Where the gap without exact exchange is narrow or closed, as it is here, HSE06's electronic permittivity can be far off.", "The remaining notes are on the crystal's structure and ground state.", "The crystal's relaxation began in space group Pmn2_1 with 16 atoms in the primitive cell, and didn't keep that symmetry.", "The magnetic order is undecided, since an order that lay near or below parallel spins in rougher runs has no final run on this structure.", "The ground state's bands, in r²SCAN, touch or overlap only slightly, and that functional can close a real gap."]}, "run_times": {"this_property": ["HSE06 single point (32 atoms, 18 k-points, spin-polarised): 5.5 min on 16 vCPUs (Intel Xeon).", "HSE06 DFPT permittivity and Born charges with their ground state (32 atoms, 18 k-points, further k-points of its own for the field's response, spin-polarised): 62 min on 32 vCPUs (Intel Xeon).", "Together these used 35 vCPU-hours."]}}